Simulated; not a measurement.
{"formula": "Ca3ZnO4", "space_group": "Cmmm", "property": "Bader charges", "method": {"name": "r²SCAN, with Bader's analysis of the density", "program": "our DFT code", "known_error": "In our tests on over 100 crystals, our DFT code's and VASP's mean charges of an element differed by 0.01 e in the median, and by about 0.3 e at most, in perchlorates, where our DFT code's match a calculation with all the electrons."}, "notes": ["A Bader charge is not an oxidation state: in a salt it's usually smaller, and in an alloy it also counts how the atoms share the space.", "Our own script averages the atoms' charges, and gives any maximum of the density on a bond between two like atoms of a non-metal or metalloid to those atoms.", "The remaining notes are on the crystal's structure and ground state.", "The gap in r²SCAN is typically 20 to 30% too narrow, by our tests."], "structure": {"cell": {"a": 6.558, "b": 9.385, "c": 3.303}, "sites": [["Ca", "2a", 0, 0, 0], ["Ca", "4f", 0.25, 0.25, 0.5], ["Zn", "2b", 0.5, 0, 0], ["O", "4h", 0.2649, 0, 0.5], ["O", "4i", 0, 0.2513, 0]], "relaxed_in": "r²SCAN", "starting_structure": "a calculated one from the Alexandria database"}, "values": {"mean_charges_e": {"Ca": 1.52, "Zn": 1.25, "O": -1.45}, "mean_basin_volumes_Å3": {"Ca": 11.1, "Zn": 10.6, "O": 14.4}}, "ground_state": {"method": "r²SCAN", "program": "our DFT code", "energy_above_hull_meV_per_atom": 87, "magnetic_order": "none"}, "run_times": {"this_property": ["Our DFT code, r²SCAN single point with Bader charges (8 atoms, 384 k-points): 10 s on 4 vCPUs (AMD EPYC)."]}}